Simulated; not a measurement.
{"formula": "Ba2PtZn3", "space_group": "Fmmm", "property": "relaxed structure and formation energy", "method": {"name": "r²SCAN", "program": "our DFT code", "known_error": "On alloys and other crystals with few anions or none in our tests, it missed measured formation enthalpies by 0.05 eV per atom and volumes by 1.5% on average. Its competing phases and elements may have used any of our builds. Put on one zero, their energies agreed within 0.13 meV per atom in nine of ten, but about one magnetic run in fifty ended in another state."}, "notes": ["A learned potential took the relaxation's first steps, and DFT finished it. No distortion of lower symmetry was looked for, except any that an order of spins or orbitals brings, so the crystal may be unstable against one.", "The values with spin–orbit coupling rest on a further run, with no atom moved. All the others leave it out. In our tests on six compounds, our DFT code and VASP differed by 0.01 eV per atom on average in the coupling's effect on the formation energy.", "The hull is built from a list of measured and predicted phases of these elements, in the same method. Most of those were relaxed by a learned potential and then loosely by DFT, which in a few left the potential's cell as it was.", "In our tests the cohesive energies of 22 transition metals missed by 0.4 eV per atom on average, and a compound carries its elements' errors in proportion.", "The states at the Fermi level are averaged over about 0.1 eV.", "A label such as Ba1 counts that element's sites, in the structure's order.", "The formation energy is relative to bcc Ba, fcc Pt and hcp Zn.", "Our list of phases has no other structure of this formula, so none was compared."], "values": {"formation_energy_eV_per_atom": -0.453, "energy_above_hull_meV_per_atom": 46, "cohesive_energy_eV_per_atom": 2.81, "band_gap_eV": 0.0, "states_at_fermi_level_per_eV_per_atom": 0.57, "unenhanced_sommerfeld_coefficient_mJ_per_K2_per_mol_of_atoms": 1.35, "density_g_per_cm3": 6.82, "volume_Å3_per_atom": 27.01, "magnetic_order": "none", "formation_energy_with_spin_orbit_eV_per_atom": -0.438, "band_gap_with_spin_orbit_eV": 0.0, "states_at_fermi_level_with_spin_orbit_per_eV_per_atom": 0.6, "dimensions_of_bonding": 3, "is_polar": false, "nearest_neighbours_Å": {"Pt–Zn": 2.56, "Ba–Pt": 3.38, "Ba–Zn": 3.42}, "neighbours": {"Ba1": "8 Zn (4 at 3.42 and 4 at 3.46 Å) and 4 Pt at 3.50 Å", "Ba2": "2 Pt at 3.38 Å and 10 Zn (4 at 3.44, 2 at 3.54 and 4 at 3.55 Å)", "Pt": "3 Zn (1 at 2.56 and 2 at 2.57 Å) and 6 Ba (2 at 3.38 and 4 at 3.50 Å)", "Zn1": "1 Pt at 2.56 Å, 2 Zn at 2.67 Å and 6 Ba (4 at 3.46 and 2 at 3.54 Å)", "Zn2": "1 Pt at 2.57 Å, 2 Zn at 2.65 and 2.67 Å and 6 Ba (2 at 3.42, 2 at 3.44 and 2 at 3.55 Å)"}, "lowest_mixture_of_other_formulas": [{"formula": "BaZn5", "space_group": "Cmcm", "share_of_atoms": 0.4, "formation_energy_eV_per_atom": -0.26, "structure_is_from": "the Materials Project"}, {"formula": "Ba2PtZn", "space_group": "R3m", "share_of_atoms": 0.4, "formation_energy_eV_per_atom": -0.618, "structure_is_from": "Alexandria"}, {"formula": "BaPtZn", "space_group": "P6_3/mmc", "share_of_atoms": 0.2, "formation_energy_eV_per_atom": -0.738, "structure_is_from": "OQMD"}], "energy_above_that_mixture_meV_per_atom": 46}, "structure": {"cell": {"a": 9.132, "b": 9.164, "c": 15.494}, "sites": [["Ba", "8f", 0.25, 0.25, 0.25], ["Ba", "8g", 0.2433, 0, 0], ["Pt", "8i", 0, 0, 0.1641], ["Zn", "8i", 0, 0, 0.3292], ["Zn", "16m", 0, 0.2469, 0.0854]], "relaxed_in": "r²SCAN", "before_relaxation": {"source": "a calculated one from the Alexandria database", "space_group": "Fmmm", "cell": {"a": 9.196, "b": 9.261, "c": 15.675}, "sites": [["Ba", "8f", 0.25, 0.25, 0.25], ["Ba", "8g", 0.2425, 0, 0], ["Pt", "8i", 0, 0, 0.1643], ["Zn", "8i", 0, 0, 0.3292], ["Zn", "16m", 0, 0.247, 0.0853]]}}, "notes_on_the_results": {"notes": ["The relaxed crystal is itself among the listed phases, one from Alexandria.", "No lower state came from starting with parallel spins."]}, "run_times": {"relaxation_and_ground_state": ["The learned potential PET-MAD, first guess at the structure, which DFT may not use (12 atoms): 17 s on 4 vCPUs (Intel Xeon).", "Our DFT code, r²SCAN single point, 2 runs (12 atoms): 15 s (128 k-points, light settings) and 17 s (32 k-points, spin-polarised) on 4 vCPUs (AMD EPYC).", "Our DFT code, r²SCAN single point, 3 runs (12 atoms): from 10 s to 10 s (both of those: 128 k-points, spin-polarised, light settings) on 16 vCPUs (AMD EPYC), summing to 30 s.", "Our DFT code, r²SCAN relaxation (12 atoms, 128 k-points, 6 steps): 14 s on 16 vCPUs (AMD EPYC).", "Our DFT code, r²SCAN single point with band energies (12 atoms, 147 k-points, bands at 110 k-points): 19 s on 16 vCPUs (AMD EPYC).", "Our DFT code, r²SCAN single point with density of states (12 atoms, 75 k-points, 600-point k-mesh for the density of states): 15 s on 16 vCPUs (AMD EPYC).", "Our DFT code, r²SCAN+SOC single point with density of states (12 atoms, 75 k-points, 600-point k-mesh for the density of states): 34 s on 16 vCPUs (AMD EPYC).", "Together these used 33 vCPU-minutes."]}}